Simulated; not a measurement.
{"formula": "ZnMoO4", "space_group": "P2/c", "property": "vacancy", "of": {"defect": "Mo vacancy", "charge": 0}, "method": {"name": "r²SCAN supercell, relaxed in a fixed cell", "program": "dft", "known_error": "In 25 pure metals the vacancy's energy was 0.3 eV from the measured one on average and up to 1.1 eV off, and five vacancies other than O's in compounds with a gap were 0.2 to 1.1 eV too low; no alloy or metallic compound was checked, and of magnetic compounds only two oxides, whose O vacancies were 0.3 and 0.9 eV too high."}, "notes": ["It is in a supercell of 96 atoms that repeats every 11.0 Å.", "In the compound the chemical potential of Mo is at most its element's, and wherever it is lower, the vacancy costs less by as much.", "Only the neutral defect was calculated, though in a crystal with a gap a charged one may cost less.", "The remaining notes are on the crystal's structure and ground state.", "The gap in r²SCAN is typically 20 to 30% too narrow, by our tests."], "caution": "Some of these results are doubtful; see the notes after them.", "structure": {"cell": {"a": 4.677, "b": 5.742, "c": 4.869, "beta": 90.12}, "sites": [["Zn", "2e", 0, 0.1873, 0.25], ["Mo", "2f", 0.5, 0.6898, 0.25], ["O", "4g", 0.2444, 0.1233, 0.5942], ["O", "4g", 0.2825, 0.3945, 0.0598]], "relaxed_in": "r²SCAN", "starting_structure": "a calculated one from the Materials Project"}, "values": {"formation_energy_with_its_atom_put_in_its_element_eV": 12.79, "element_as": "bcc Mo (space group Im-3m)", "change_of_net_moment_muB": 0.0}, "ground_state": {"method": "r²SCAN", "program": "dft", "energy_above_hull_meV_per_atom": 0, "magnetic_order": "none"}, "notes_on_the_results": {"notes": ["With no atom moved, it would take 21.34 eV in a run without spin, and perhaps far less with spin.", "Relaxing moves the nearest atoms: 4 O by between 1.23 Å inwards and 0.21 Å outwards. That counts only the distance from the site, and the whole move is up to 1.86 Å. The distances that shorten by 0.4 Å or more, to under 3.6 Å, are 1 O–O from 2.76 to 1.34 Å, 2 O–O from 2.81 to 1.47 Å, 1 Mo–O from 3.85 to 3.03 Å, 1 O–Zn from 3.93 to 2.77 Å, 1 O–Zn from 3.68 to 2.91 Å, 1 O–Zn from 4.97 to 3.27 Å and 7 more, which may include new bonds.", "The crystal's gap in r²SCAN is 2.53 eV, and the vacancy leaves 2.0 electrons in it, about 0.9 eV above the valence band. Further filled levels lie up to about 0.2 eV above the valence band.", "A learned potential (PET-OMat) gave DFT its first guess. It also pushed the atoms around this vacancy to look for other minima, and the lowest that it reached in that way led DFT to a higher form. Six further starting structures for DFT had a new bond or two between the vacancy's anions. One of those gave the lowest form. Also relaxed: the same site from a pushed guess, 0.13 eV higher (its largest move is O's 1.34 Å and its shortest new contact is O–O at 1.25 Å); the same site from a starting structure with bonded anions, 0.49 eV higher (its largest move is O's 2.40 Å, its shortest new contact is O–O at 1.33 Å and its highest filled level lies about 0.6 eV above the valence band); the same site from a starting structure with bonded anions, 0.56 eV higher (its largest move is O's 1.66 Å, its shortest new contact is O–O at 1.28 Å and its highest filled level lies about 0.4 eV above the valence band); the same site from a starting structure with bonded anions, 1.53 eV higher; the same site from the undistorted crystal, 2.32 eV higher; the same site from a starting structure with bonded anions, 3.08 eV higher; the same site from a starting structure with bonded anions, 3.33 eV higher."]}, "run_times": {"this_property": ["The learned potential PET-OMat, relaxations of a supercell with a vacancy (95 atoms, 1 defect position): 3.0 min on 16 vCPUs (AMD EPYC).", "r²SCAN relaxation in a fixed cell, 14 runs (9 k-points): from 71 s (95 atoms, 8 steps) to 4.7 min (95 atoms, spin-polarised, 11 steps) on 16 vCPUs (AMD EPYC), summing to 44 min.", "r²SCAN single point, 19 runs (95 atoms): from 38 s (9 k-points) to 2.2 min (9 k-points, spin-polarised) on 16 vCPUs (AMD EPYC), summing to 26 min.", "r²SCAN single point, 2 runs (12 atoms): 5 s (72 k-points) and 8 s (128 k-points) on 4 vCPUs (Intel Xeon 6975P-C).", "Together these used 19 vCPU-hours.", "Its runs, timed or not, include those on the perfect crystal, but not any shared ones behind its element's energy."]}}